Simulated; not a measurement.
{"formula": "La5IrSi2", "space_group": "Pnma", "property": "relaxed structure and formation energy", "method": {"name": "r²SCAN", "program": "dft", "known_error": "On alloys and other crystals with few anions or none in our tests, it missed measured formation enthalpies by 0.05 eV per atom and volumes by 1.5% on average. Its competing phases and elements may have used any of our builds. Put on one zero, their energies agreed within 0.13 meV per atom in nine of ten, but about one magnetic run in fifty ended in another state."}, "notes": ["A learned potential took the relaxation's first steps, and DFT finished it. No distortion of lower symmetry was looked for, except any that an order of spins or orbitals brings, so the crystal may be unstable against one.", "The values with spin–orbit coupling rest on a further run, with no atom moved. All the others leave it out.", "The hull is built from a list of measured and predicted phases of these elements, in the same method. Most of those were relaxed by a learned potential and then loosely by DFT, which in a few left the potential's cell as it was.", "In our tests the cohesive energies of 22 transition metals missed by 0.4 eV per atom on average, and a compound carries its elements' errors in proportion.", "The states at the Fermi level are averaged over about 0.1 eV.", "A label such as La1 counts that element's sites, in the structure's order.", "The formation energy is relative to double hcp La, fcc Ir and diamond Si.", "Our list of phases has no other structure of this formula, so none was compared."], "structure": {"cell": {"a": 12.67, "b": 8.975, "c": 8.155}, "sites": [["La", "4c", 0.0003, 0.25, 0.0409], ["La", "4c", 0.2152, 0.25, 0.3256], ["La", "4c", 0.293, 0.25, 0.8454], ["La", "8d", 0.0719, 0.0296, 0.6794], ["Ir", "4c", 0.4847, 0.25, 0.0667], ["Si", "8d", 0.1714, 0.5053, 0.0535]], "relaxed_in": "r²SCAN", "before_relaxation": {"source": "a guess, made by putting other elements into another crystal's structure, and relaxing or resizing it with learned potentials", "space_group": "Pnma", "cell": {"a": 12.48, "b": 9.015, "c": 8.107}, "sites": [["La", "4c", 0.0009, 0.25, 0.0413], ["La", "4c", 0.2079, 0.25, 0.3398], ["La", "4c", 0.297, 0.25, 0.848], ["La", "8d", 0.0723, 0.0175, 0.6906], ["Ir", "4c", 0.4949, 0.25, 0.0309], ["Si", "8d", 0.1707, 0.5061, 0.0615]]}}, "values": {"formation_energy_eV_per_atom": -0.741, "energy_above_hull_meV_per_atom": 0, "cohesive_energy_eV_per_atom": 5.26, "band_gap_eV": 0.0, "states_at_fermi_level_per_eV_per_atom": 0.65, "unenhanced_sommerfeld_coefficient_mJ_per_K2_per_mol_of_atoms": 1.54, "density_g_per_cm3": 6.75, "volume_Å3_per_atom": 28.98, "magnetic_order": "none", "formation_energy_with_spin_orbit_eV_per_atom": -0.737, "band_gap_with_spin_orbit_eV": 0.0, "states_at_fermi_level_with_spin_orbit_per_eV_per_atom": 0.64, "dimensions_of_bonding": 3, "is_polar": false, "nearest_neighbours_Å": {"La–Ir": 2.77, "La–Si": 3.16}, "neighbours": {"La1": "4 Si (2 at 3.16 and 2 at 3.19 Å), 1 Ir at 3.21 Å and 8 La at 3.51 to 4.10 Å", "La2": "1 Ir at 3.05 Å, 4 Si (2 at 3.22 and 2 at 3.24 Å) and 7 La at 3.58 to 4.04 Å [1 more Ir at 4.01 Å]", "La3": "1 Ir at 3.02 Å, 4 Si (2 at 3.24 and 2 at 3.27 Å) and 9 La at 3.69 to 4.10 Å", "La4": "2 Ir at 2.77 and 3.03 Å, 3 Si (1 at 3.32, 1 at 3.42 and 1 at 3.78 Å) and 9 La at 3.49 to 4.08 Å", "Ir": "7 La at 2.77 to 3.21 Å", "Si": "9 La at 3.16 to 3.78 Å"}, "lowest_mixture_of_other_formulas": [{"formula": "La4Si3", "space_group": "I-43d", "share_of_atoms": 0.583, "formation_energy_eV_per_atom": -0.762, "structure_is_by_analogy": true}, {"formula": "La7Ir3", "space_group": "P6_3mc", "share_of_atoms": 0.417, "formation_energy_eV_per_atom": -0.635, "structure_is_from": "the Materials Project"}], "energy_above_that_mixture_meV_per_atom": -31}, "notes_on_the_results": {"notes": ["The relaxed crystal is itself among the listed phases, one built by analogy with a form of Ce₅IrGe₂.", "Weak moments appear on a coarse mesh of k-points, but the finest leaves only a net 0.49 μB in its cell of 32 atoms, which counts as a trace."]}, "run_times": {"relaxation_and_ground_state": ["The learned potential PET-MAD, first guess at the structure, which DFT may not use (32 atoms): 11 s on 4 vCPUs (AMD EPYC).", "r²SCAN single point, 15 runs: from 14 s (32 atoms, 36 k-points, light settings) to 5.7 min (64 atoms, 24 k-points, spin-polarised, light settings) on 16 vCPUs, summing to 26 min.", "r²SCAN relaxation, 2 runs (32 atoms, 54 k-points, spin-polarised): 3.9 min (6 steps) and 11 min (9 steps) on 16 vCPUs (Intel Xeon).", "r²SCAN single point with band energies (32 atoms, 75 k-points, bands at 72 k-points): 2.5 min on 16 vCPUs (Intel Xeon).", "r²SCAN single point with density of states (32 atoms, 24 k-points, 192-point k-mesh for the density of states): 41 s on 16 vCPUs (Intel Xeon).", "r²SCAN+SOC single point with density of states (32 atoms, 24 k-points, 192-point k-mesh for the density of states): 4.8 min on 16 vCPUs (Intel Xeon).", "Together these used 13 vCPU-hours."]}}